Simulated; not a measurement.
{"formula": "Mg14ZnFeO16", "space_group": "P4/mmm", "property": "refractive index and optical absorption", "method": {"name": "r²SCAN+U by independent particles, moved to HSE06's gap, without excitons, local fields, phonons or spin–orbit coupling", "program": "dft", "known_error": "We have no test on magnets, and in our tests on 54 other crystals with direct gaps over 1.2 eV, it missed the refractive index measured below the gap by 3% on average."}, "notes": ["In a magnet one shift for all transitions is crude, and those within an ion's own shell, which colour many such crystals, are missing.", "The onsets share the error of HSE06's gap. In our tests on 44 magnetic insulators of 3d metals, HSE06 missed the measured gap, mostly an edge of absorption, by 0.7 eV on average, and was usually too wide.", "The remaining notes are on the crystal's structure and ground state.", "In our tests on oxides, the gap in r²SCAN with a U missed measured ones by 0.5 eV on average, and was about as often too wide as too narrow.", "r²SCAN+U can choose the wrong magnetic order, or give one to a crystal that really has none."], "caution": "Some of these results are doubtful; see the notes after them.", "structure": {"cell": {"a": 8.453, "c": 4.204}, "sites": [["Mg", "2e", 0, 0.5, 0.5], ["Mg", "4k", 0.25, 0.25, 0.5], ["Mg", "4l", 0.2496, 0, 0], ["Mg", "4n", 0.2472, 0.5, 0], ["Zn", "1b", 0, 0, 0.5], ["Fe", "1d", 0.5, 0.5, 0.5], ["O", "1a", 0, 0, 0], ["O", "1c", 0.5, 0.5, 0], ["O", "2f", 0, 0.5, 0], ["O", "4j", 0.2502, 0.2502, 0], ["O", "4m", 0.2523, 0, 0.5], ["O", "4o", 0.244, 0.5, 0.5]], "relaxed_in": "r²SCAN+U (U = 2.5 eV on Fe)", "starting_structure": "a calculated one from the Materials Project"}, "values": {"refractive_index_at_long_wavelengths": 1.76, "electronic_permittivity": 3.1, "refractive_index_at_589_nm": 1.78, "refractive_index_at_589_nm_by_polarisation": {"across c": 1.78, "along c": 1.79}, "birefringence_at_long_wavelengths": 0.012, "birefringence_at_589_nm": 0.014, "abbe_number": 49, "onset_of_direct_absorption_at_1_per_μm_eV": 4.98, "onset_above_band_gap_eV": 1.4, "onset_of_direct_absorption_at_10_per_μm_eV": 5.64, "direct_absorption_at_589_nm_per_μm": 0, "efficiency_of_an_ideal_solar_cell_0.5_μm_thick_by_direct_absorption_percent": 0.0}, "ground_state": {"method": "r²SCAN+U", "program": "dft", "energy_above_hull_meV_per_atom": 10, "magnetic_order": "antiferromagnetic"}, "notes_on_the_results": {"notes": ["Those differ slightly, which adds to the error of any difference between the runs, and can by itself fail a check.", "Every transition is moved up by 0.39 eV, which makes the least direct gap 3.59 eV, as in HSE06. That is also its band gap, to within 0.02 eV. The calculated cell, of 64 atoms, is nearly 32 copies of a smaller one, whose bands it folds together, so the least direct gap here may be an indirect gap of that smaller cell.", "The transition across r²SCAN+U's least direct gap is forbidden or nearly so: its Kane energy 2|p|²/m is under 0.01 eV. The first transition at that point whose mean Kane energy is 1 eV or more lies 2.01 eV higher.", "Direct absorption that is under 1 per μm, but can still matter in a thick piece, begins at the least direct gap of 3.59 eV.", "Some polarisation reaches 1 per μm at 4.72 eV, but from 5.13 to 5.56 eV none does, and only at 5.58 eV do they all. By axis, it is first reached at 4.72 eV across c and 5.56 eV along c. In between, the strongest absorption falls back to 0.14 per μm, at 4.86 eV.", "Up to 11 eV, the mean ε₂, smoothed by 0.1 eV, has a peak of 3.0 at 10.3 eV.", "A weaker band lies below the main absorption, and the onset at 1 per μm may be either's.", "The remaining notes are on the crystal's structure and ground state.", "The lowest calculated mixture of competing phases rests on the fitted energy of Fe, with which that metal's compounds are usually off by 0.1 eV for each of its atoms, and seldom by over 0.3. Alloys and other metal-rich compounds of Fe are left out in r²SCAN+U, and one of them might lower the mixture."]}, "run_times": {"this_property": ["HSE06 single point with band energies, 2 runs (64 atoms, 8 k-points, bands at 3 k-points, spin-polarised): 63 to 69 s each on 32 vCPUs.", "PBEsol+U single point (64 atoms, 4 k-points, spin-polarised): 23 s on 4 vCPUs (AMD EPYC).", "PBEsol+U search for the lowest filling of the orbitals (64 atoms, 4 k-points, spin-polarised, light settings): 43 s on 16 vCPUs (AMD EPYC).", "PBEsol+U single point (64 atoms, 4 k-points, spin-polarised): 18 s on 4 vCPUs (AMD EPYC).", "r²SCAN+U single point with independent-particle optics (64 atoms, 5×5×5 k-mesh, 423 bands, k·p interpolation between the k-points, spin-polarised): 4.0 min on 16 vCPUs (AMD EPYC).", "r²SCAN+U single point with independent-particle optics (64 atoms, 5×5×5 k-mesh, 1 k-point for the optics, 98 empty bands, spin-polarised): 67 s on 16 vCPUs (AMD EPYC).", "Together these used 2.8 vCPU-hours."]}}